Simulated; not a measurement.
{"formula": "C16H4N4Cl4", "space_group": "P-1", "property": "band gap", "method": {"name": "HSE06, without phonons or spin–orbit coupling, but for the values that name the coupling", "program": "dft", "known_error": ""}, "notes": ["Coordinates of k are in the reciprocal axes of the conventional cell."], "values": {"band_gap_eV": 2.25, "gap_type": "indirect, but nearly direct", "valence_top_at": "Γ", "conduction_bottom_at": "zone-boundary point k = (0.5, 0, 0.5)", "least_direct_gap_eV": 2.28, "least_direct_gap_at": "zone-boundary point k = (0.5, 0, 0)", "band_gap_with_spin_orbit_eV": 2.25}, "structure": {"cell": {"a": 5.737, "b": 6.115, "c": 10.249, "alpha": 81.53, "beta": 76.63, "gamma": 81.67}, "sites": [["C", "2i", 0.093, 0.3786, 0.1596], ["C", "2i", 0.1049, 0.6693, 0.2933], ["C", "2i", 0.1153, 0.9313, 0.4184], ["C", "2i", 0.1225, 0.1071, 0.5033], ["C", "2i", 0.132, 0.369, 0.6288], ["C", "2i", 0.1399, 0.6571, 0.7644], ["C", "2i", 0.2117, 0.5403, 0.1882], ["C", "2i", 0.2497, 0.5324, 0.6608], ["H", "2i", 0.3892, 0.5709, 0.1297], ["H", "2i", 0.4274, 0.5641, 0.6026], ["N", "2i", 0.2346, 0.8265, 0.3182], ["N", "2i", 0.2504, 0.2527, 0.522], ["Cl", "2i", 0.2271, 0.2207, 0.031], ["Cl", "2i", 0.2931, 0.8556, 0.7992]], "relaxed_in": "r²SCAN+rVV10", "starting_structure": "a measured one from the Crystallography Open Database"}, "ground_state": {"method": "r²SCAN+rVV10", "program": "dft", "energy_above_hull_meV_per_atom": 316, "band_gap_eV": 1.69, "magnetic_order": "none"}, "notes_on_the_results": {"notes": ["Spin–orbit coupling doesn't change the gap in r²SCAN on this structure, and so is taken not to change HSE06's."]}, "run_times": {"this_property": ["HSE06 single point with band energies (28 atoms, 32 k-points, bands at 6 k-points): 23 s on 16 vCPUs (AMD EPYC).", "r²SCAN single point, 2 runs (28 atoms): 6 s (32 k-points) and 11 s (126 k-points) on 16 vCPUs (AMD EPYC).", "r²SCAN single point with band energies, 2 runs (28 atoms, 32 k-points): 8 s (bands at 36 k-points) and 13 s (bands at 107 k-points) on 16 vCPUs (AMD EPYC).", "r²SCAN+SOC single point with band energies (28 atoms, 32 k-points, with a search for the band edges over many further k-points): 26 s on 16 vCPUs (AMD EPYC).", "Together these used 23 vCPU-minutes.", "Of these, the runs added for a study of the band edges with spin–orbit coupling (methods run: r²SCAN, r²SCAN+SOC) used 17 vCPU-minutes.", "A calculation may also rest on runs that weren't added for it."]}}